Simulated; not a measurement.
{"formula": "SrLaCoO4", "space_group": "Cmcm", "property": "lattice thermal conductivity", "of": {"temperature_K": 600}, "method": {"name": "the phonons' Boltzmann equation with three-phonon, four-phonon and isotope scattering, and wave-like tunnelling between branches, on forces from r²SCAN+U", "program": "The DFT code, phono3py 4.13 and FourPhonon 1.3, with our own scripts for the force constants", "known_error": "In our tests near 300 K, some in PBEsol, crystals that were too anharmonic for this method or had imaginary modes came out at 0.3 to 4 times the measured value."}, "notes": ["The crystal is taken as perfectly ordered, and any mixing of its elements on one kind of site, as in a solid solution, would usually lower the conductivity, and greatly if their masses differ widely.", "An element's sites are numbered in the order in which the structure lists them.", "Wavevectors q are in the reciprocal axes of the conventional cell. After ≡ comes the shortest equivalent one.", "The remaining notes are on the crystal's structure and ground state.", "In a compound of low-spin Fe, Co or Ni without moments, the gap in r²SCAN+U can be too wide as well as too narrow."], "caution": "Some of these results are doubtful; see the notes after them.", "structure": {"cell": {"a": 5.367, "b": 12.319, "c": 5.379}, "sites": [["Sr", "4c", 0, 0.1067, 0.25], ["La", "4c", 0, 0.3859, 0.25], ["Co", "4c", 0, 0.7499, 0.25], ["O", "4c", 0, 0.5837, 0.25], ["O", "4c", 0, 0.9069, 0.25], ["O", "8d", 0.25, 0.25, 0]], "relaxed_in": "r²SCAN+U (U = 2.3 eV on Co)", "starting_structure": "a calculated one from the Materials Project"}, "values": {"conductivity_W_per_m_K": null}, "ground_state": {"method": "r²SCAN+U", "program": "dft", "energy_above_hull_meV_per_atom": 11, "magnetic_order": "none"}, "notes_on_the_results": {"notes": ["The conductivity isn't settled, since at 600 K the calculated widths of its phonons are on average 8.2% of their frequencies, and we trust this perturbation theory only up to 8%. The fitted force constants give no imaginary phonon.", "The solution itself came to 2.41 W/(m K), as a mean over directions. That and the figures below may be far off, and count as no values. In our tests, crystals that were too anharmonic mostly came out at 0.4 to 0.9 times their measured conductivities, but CuI at 4 times. The force constants were fitted to the forces in 100 randomly displaced supercells, with Born charges found by perturbation theory with r²SCAN+U.", "By direction, the solution came to 2.55 W/(m K) along a, 1.98 along b and 2.68 along c.", "The heat capacity is 3.08 MJ/(m³ K). In displacements as large as classical thermal motion's, the cubic forces are 21% of the harmonic ones. The strongest bonds set that figure, which says little of a loosely held atom. Over all the modes, most of which carry little heat, the phonons' widths are on average 8.2% of their frequencies. Four-phonon collisions make 17% of the scattering of those that carry the heat.", "Half of the heat is carried by phonons below 71 cm⁻¹, and nine tenths below 387, in a spectrum that reaches 761. Half is carried by free paths of over 8.9 nm, in modes that hold 0.67% of the heat capacity. Half is carried by phonons that are faster than 3.4 km/s, and half by those that live longer than 2.6 ps. These medians follow whichever modes still carry the heat, so more scattering can raise them.", "By frequency, in steps of 100 cm⁻¹ from zero, the shares of the heat are 66, 12, 9, 4, 2, 1 and 4%, with 1% above 700. By branch, counted from the lowest at each wavevector, the first 6 carry 25, 21, 21, 0, 1 and 1%, and the other 36 together 32%.", "These are the 8 modes with the largest shares of the heat on this mesh of 486 wavevectors, each with its number of equivalent wavevectors, its frequency, speed and lifetime, and their joint share: branch 1 at q = (0, 0, 1/9), ×2, 25 cm⁻¹, 3.5 km/s, 34 ps, 3.7%; branch 3 at q = (0, 0, 1/9), ×2, 45 cm⁻¹, 6.3 km/s, 9.2 ps, 3.1%; branch 3 at q = (1/9, 0, 0), ×2, 45 cm⁻¹, 6.3 km/s, 8.2 ps, 2.8%; branch 3 at q = (1/9, 1/3, 1/9), ×8, 85 cm⁻¹, 5.9 km/s, 2.4 ps, 2.6%; branch 3 at q = (0, 1/3, 1/9), ×4, 72 cm⁻¹, 5.9 km/s, 3.9 ps, 2.5%; branch 3 at q = (1/9, 0, 1/9), ×4, 67 cm⁻¹, 6.5 km/s, 3.7 ps, 2.5%; branch 3 at q = (1/9, 1/3, 0), ×4, 71 cm⁻¹, 5.8 km/s, 3.8 ps, 2.4%; branch 1 at q = (1/9, 0, 0), ×2, 24 cm⁻¹, 3.5 km/s, 22 ps, 2.3%. The modes nearest Γ also stand for the longer waves that the mesh misses, so their shares, and those of the lowest frequencies, depend on the mesh. The four-phonon rates are sampled at random, so the lifetime and share of a mode that is scattered mostly that way can be far off.", "It would be 18% higher without four-phonon scattering, the same with one isotope of each element, and the same by relaxation times, which treat every collision as resisting the flow. Tunnelling between modes gives 25% of it, or 0.61 W/(m K), which is left out of the shares of the heat above. Our own correction for the longest sound waves, which phono3py's mesh samples poorly, gives 12% of the conductivity. In grains of 100 nm, whose walls scatter every phonon, it is 2.11 W/(m K), or 88% as much. That includes 0.61 W/(m K) of tunnelling, which was calculated again with the walls' scattering added to the modes' widths. Of the heat in those grains, tunnelling aside, half is carried below 84 cm⁻¹ and nine tenths below 415, and the lowest three branches carry 60%. With tunnelling, the conductivity within such a grain is 2.27 W/(m K) along a, 1.75 along b and 2.32 along c. Tunnelling isn't calculated again for the mean values without four-phonon scattering and with one isotope of each element, but is held at 0.61 W/(m K).", "By the fitted force constants, the lowest optical mode at Γ is 102 cm⁻¹, with 55% of its kinetic energy on O (28% on O1 and 23% on O3), 29% on La and 14% on Sr; and the lowest mode of the waves that double the cell, at the zone-boundary point q = (1, 0, 0) ≡ (0, 1, 0), is 72 cm⁻¹, moving the atoms mostly along c, with 53% of its kinetic energy on La, 18% on Sr, 15% on O (10% on O3) and 14% on Co. A mode can be low because its atoms are heavy, so these shares needn't show which atom is held most loosely.", "At 600 K its phonons are strongly damped. Heat then also shifts their frequencies, which is left out, and can change the value by a third or more.", "A separate calculation of its harmonic spectrum, by frozen waves, found no imaginary mode at its own wavevectors.", "The remaining notes are on the crystal's structure and ground state.", "The crystal's relaxation began in space group C222_1 with 14 atoms in the primitive cell, and ended within 0.03 Å of the higher symmetry of space group Cmcm.", "The crystal lies 11 meV per atom above another structure of this formula, one from our own calculations in space group C2/m."]}, "run_times": {"this_property": ["Drawing of randomly displaced supercells: 2 s on 4 vCPUs (Intel Xeon).", "r²SCAN+U single point, 90 runs: from 8 s (70 atoms, 6 k-points) to 1.7 min (70 atoms, 18 k-points) on 16 vCPUs, summing to 32 min.", "r²SCAN+U single point, 14 runs (42 atoms): from 24 s (9 k-points) to 45 s (12 k-points) on 4 vCPUs (Intel Xeon), summing to 8.1 min.", "r²SCAN+U DFPT permittivity and Born charges with their ground state (14 atoms, 144 k-points, further k-points of its own for the field's response): 4.5 min on 16 vCPUs (Intel Xeon).", "phono3py and FourPhonon, phonon Boltzmann transport with three-phonon scattering and randomly sampled four-phonon processes, after a fit of force constants to given forces (14 atoms, 486 three-phonon q-points): 3.3 min on 16 vCPUs (AMD EPYC).", "Together these used 11 vCPU-hours."]}}